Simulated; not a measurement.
{"formula": "Ti2Co5AlB2", "space_group": "P4/mbm", "property": "electric field gradients and quadrupole couplings", "method": {"name": "r²SCAN", "program": "dft", "known_error": "In our tests on 74 crystals, none a known magnet or with a U, 83 quadrupole couplings lay typically 10% from the measured ones, but small ones can be far off, and in four salts with nearly degenerate d orbitals Fe's Mössbauer splittings were mostly 1.6 to 3 times too large."}, "notes": ["The gradients are for atoms at rest. Vzz is the tensor's principal value of largest size. A coupling is the size of eQVzz/h, for the isotope's tabulated quadrupole moment Q (Stone, IAEA, INDC(NDS)-0833, 2021). A site's number counts its element's sites in the structure's order.", "At Ti, Co1, Co2 and B, a coarser mesh of k-points may change the gradient by up to a quarter, or by 0.04 × 10²¹ V/m² where it is small.", "The gradients are those of the magnetic state, whose order, uneven filling of the orbitals or slight distortion can give a site a gradient or an asymmetry that the structure's symmetry forbids. Where it makes a site's atoms differ, the largest is given. An NQR line leaves out the hyperfine field of that order, which would split it.", "The remaining notes are on the crystal's structure and ground state.", "r²SCAN puts the magnetic metals Cr, Fe and Co too low in energy beside many of their compounds, so one that has been made can seem unstable, most of all where that element is among its competing phases.", "r²SCAN can give a metal moments that are too large, or that the real one lacks, and can choose the wrong order."], "values": {"sites": {"Ti": {"Vzz_1e21_V_per_m2": 1.78, "asymmetry": 0.42, "isotope": "49Ti", "quadrupole_coupling_size_MHz": 10.6, "highest_NQR_line_MHz": 2.23}, "Co1": {"Vzz_1e21_V_per_m2": -3.02, "asymmetry": 0.61, "isotope": "59Co", "quadrupole_coupling_size_MHz": 30.7, "highest_NQR_line_MHz": 6.32}, "Co2": {"Vzz_1e21_V_per_m2": 2.96, "asymmetry": 0.51, "isotope": "59Co", "quadrupole_coupling_size_MHz": 30.1, "highest_NQR_line_MHz": 6.27}, "Al": {"Vzz_1e21_V_per_m2": 0.53, "asymmetry": 0.0, "Vzz_axis": "along c", "isotope": "27Al", "quadrupole_coupling_size_MHz": 1.88, "highest_NQR_line_MHz": 0.564}, "B": {"Vzz_1e21_V_per_m2": -0.25, "asymmetry": 0.65, "isotope": "11B", "quadrupole_coupling_size_MHz": 0.245, "highest_NQR_line_MHz": 0.131}}}, "structure": {"cell": {"a": 8.481, "c": 2.898}, "sites": [["Ti", "4g", 0.1758, 0.6758, 0], ["Co", "2c", 0, 0.5, 0.5], ["Co", "8j", 0.0699, 0.2203, 0.5], ["Al", "2a", 0, 0, 0], ["B", "4g", 0.3792, 0.8792, 0]], "relaxed_in": "r²SCAN", "starting_structure": "a calculated one from the Alexandria database"}, "ground_state": {"method": "r²SCAN", "program": "dft", "energy_above_hull_meV_per_atom": 41, "magnetic_order": "ferromagnetic"}, "notes_on_the_results": {"notes": ["By Löwdin's projections, Al's p orbital along the axis of Vzz holds 0.80 electrons, and the two across it 0.92 each on average. These counts move charge from anions to cations, so they compare only between sites with like neighbours, and to about 0.03 electron. In our tests an imbalance of under 0.2 electron followed the gradient poorly."]}, "run_times": {"this_property": ["r²SCAN single point with electric field gradients, 2 runs (20 atoms, spin-polarised): 63 s (396 k-points) and 3.9 min (936 k-points) on 16 vCPUs (Intel Xeon).", "r²SCAN single point (20 atoms, 432 k-points, spin-polarised): 42 s on 16 vCPUs (AMD EPYC).", "Together these used 90 vCPU-minutes."]}}